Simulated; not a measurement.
{"formula": "Mg2CrBr6", "space_group": "C2/m", "property": "band gap", "method": {"name": "HSE06, without phonons or spin–orbit coupling", "program": "dft", "known_error": "In our tests on 44 magnetic insulators of 3d metals, HSE06 missed the measured gap, mostly an edge of absorption, by 0.7 eV on average, and was usually too wide."}, "notes": ["Whether the gap is direct is judged in the zone of the magnetic cell, which is twice as large as the crystal's primitive cell and folds its bands.", "The remaining notes are on the crystal's structure and ground state.", "r²SCAN+U+rVV10 can choose the wrong magnetic order, or give one to a crystal that really has none."], "caution": "The crystal's structure or ground state is in some doubt; see the notes after the results.", "structure": {"cell": {"a": 16.412, "b": 3.879, "c": 7.726, "beta": 104.05}, "sites": [["Mg", "4i", 0.3369, 0, 0.6608], ["Cr", "2a", 0, 0, 0], ["Br", "4i", 0.1606, 0, 0.0918], ["Br", "4i", 0.17, 0, 0.5808], ["Br", "4i", 0.5001, 0, 0.7532]], "relaxed_in": "r²SCAN+U+rVV10 (U = 1 eV on Cr)", "starting_structure": "a calculated one from the Alexandria database"}, "values": {"band_gap_eV": 2.49, "gap_type": "direct", "least_direct_gap_eV": 2.49, "sizes_of_the_largest_moments_within_atomic_spheres_μB": {"Cr": 3.57}}, "ground_state": {"method": "r²SCAN+U+rVV10", "program": "dft", "energy_above_hull_meV_per_atom": 14, "band_gap_eV": 1.03, "magnetic_order": "antiferromagnetic", "kind_of_order_is_decided_in_this_method": false}, "notes_on_the_results": {"notes": ["The remaining notes are on the crystal's structure and ground state.", "The magnetic order is undecided, since the lowest states are too close to rank with confidence.", "The gap depends on the order: in r²SCAN+U+rVV10 and on the same k-points, another state, with a net moment of 4.0 μB per formula unit, has a gap that is 0.12 eV narrower."]}, "run_times": {"this_property": ["HSE06 single point with band energies (18 atoms, 24 k-points, bands at 5 k-points, spin-polarised): 91 s on 32 vCPUs (Intel Xeon)."]}}